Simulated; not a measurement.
{"formula": "CdO", "space_group": "P6_3/mmc", "property": "orbital make-up of the electronic states", "method": {"name": "r²SCAN, with Löwdin's projections of the states", "program": "our DFT code", "known_error": "In our tests on 61 crystals, our DFT code and VASP agreed within 0.05 eV on a centre and 1 point on a share nine times in ten, but another choice of orbitals often changes a share by 10 to 60% of itself, and typically moves a centre by 0.1 eV, or by 0.3 for an early metal's d and 0.7 for a metal's p."}, "notes": ["Our DFT code projects the states on free atoms' orbitals, made orthogonal by Löwdin's method, and our own script averages over energy, so counts and shares are approximate.", "A shell's centre is the mean energy of the middle 80% of its filled states, over all its element's atoms, and its marks are the means around their 10% and 90% points. Its count includes its share of the bonds, so a formally empty shell has one too.", "What a shell has below the lowest energy that is counted, as in the 2s bands of N, O and F, is left out, so its count can be short.", "In our tests against measurement (in arXiv:1505.05245 and arXiv:2007.11150), r²SCAN put the d states of Zn and Cd 1.6 to 3.2 eV too high.", "Energies are from the valence-band top, and states are counted down to −12 eV, or −17 for Cd 4d. A shell may have gaps between its marks, so its centre is a mean and needn't be a level. Weight in a distant band can pull a mark far out, and the centre too.", "The shares of the highest filled and the lowest empty state are means over any states that are degenerate with them. Those within 0.3 eV can differ, since a flatter band nearby can outweigh that state.", "The remaining notes are on the crystal's structure and ground state.", "The gap of an oxide of Zn, Cd, In or tetravalent Sn in r²SCAN is often half the real one."], "caution": "Some of these results are doubtful; see the notes after them.", "values": {"filled_shells": {"Cd 4d": {"electrons_per_atom": 9.9, "centre_eV": -6.61, "lower_mark_eV": -7.2, "upper_mark_eV": -5.1}, "O 2p": {"electrons_per_atom": 5.3, "centre_eV": -2.05, "lower_mark_eV": -5.6, "upper_mark_eV": -0.5}}, "shares_within_0.3_eV_of_the_valence_band_top_percent": {"O 2p": 86, "Cd 4d": 12, "the rest": 2}, "shares_within_0.3_eV_of_the_conduction_band_bottom_percent": {"O 2p": 13, "Cd 4d": 1, "the rest": 86}, "shares_of_the_highest_filled_state_percent": {"O 2p": 86, "Cd 4d": 13, "the rest": 1}, "shares_of_the_lowest_empty_state_percent": {"the rest": 100}}, "structure": {"cell": {"a": 3.866, "c": 4.733}, "sites": [["Cd", "2c", "1/3", "2/3", 0.25], ["O", "2d", "1/3", "2/3", 0.75]], "relaxed_in": "r²SCAN", "starting_structure": "a calculated one from the Open Quantum Materials Database"}, "ground_state": {"method": "r²SCAN", "program": "our DFT code", "energy_above_hull_meV_per_atom": 48, "magnetic_order": "none"}, "notes_on_the_results": {"notes": ["At the conduction-band bottom the band is so light that few k-points lie near it, so the shares within 0.3 eV of it may be off by 10 points.", "The rest of the states lies in shells that aren't named, such as most elements' outer s, or in no orbital, as between the atoms. At the conduction-band bottom it is so large that the named shells are a poor description. Most metals' empty p shells aren't projected on, so their neighbours' counts and shares take in part of that weight.", "The remaining notes are on the crystal's structure and ground state.", "The crystal lies 48 meV per atom above another structure of this formula, a measured one (COD 9006671) in space group Fm-3m."]}, "run_times": {"this_property": ["Our DFT code, r²SCAN single point with density of states (4 atoms, 486 k-points, 3,468-point k-mesh for the density of states): 8 s on 4 vCPUs (AMD EPYC)."]}}